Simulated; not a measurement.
{"material": "NiAl on Ge(001)", "family": "metallic compounds on silicon and germanium", "design": {"semiconductor": "Ge", "face": "(001)", "contact": "NiAl"}, "name": "NiAl on Ge(001)", "semiconductor": "Ge", "semiconductor_face": "(001)", "contact": "NiAl", "contact_structure": "CsCl type", "contact_space_group": "Pm-3m", "spin": "none, so any magnetic order is left out", "terminating_element": null, "segregated_element": null, "method": "Periodic cells of alternating semiconductor and contact, each with two interfaces and its own orientation of the contact, which takes the strain. The learned potential PET-MAD chose each cell's endings and arrangement. Our DFT code then relaxed all but the semiconductor's middle in r²SCAN (PAW, 480 eV). A barrier joins r²SCAN's Fermi level to the bulk's HSE06 band edges through the electrostatic potential in that middle, with spin–orbit coupling in the valence edge. It and the interface energy are means of the cell's two interfaces. The interface energy is against the bulk semiconductor and the strained contact, whose strain energy is the learned potential's, at the chemical potentials given, which are in the middle of any range that is left free, and against the pure element for any added atoms. That with no reservoir has each cell at the potentials that favour it least, of those that the two crystals allow. A relaxation has settled once its forces are under 0.12 eV/Å and the next step promises under 0.03 eV, or once they are under 0.35 eV/Å and two steps have gained under 0.03 eV.", "check_against_measurements": {"summary": "This method failed its comparison with measurements on such contacts. Against published barriers of 12 compound contacts on Si and Ge, half of them sputtered nitrides and most with one reading, it was 0.30 eV off (root mean square). The difference between two contacts was 0.36 eV off, which is worse than the 0.26 eV of predicting none, and had the right sign in only 7 of 18 pairs that differ by 0.2 eV or more. Three of the nitrides, including the worst miss, had an amorphous layer at the interface, which the calculation lacks, but it fails without them too. SiGe and interface energies are unchecked. So these values are this method's, and aren't known to be a real contact's.", "properties": {}}, "known_limit": "In the comparison with measurements, six of the seven contacts on Ge whose electron barriers were calculated under 0.35 eV measure 0.49 to 0.60 eV. So a low calculated electron barrier on Ge, or a high one for holes, is probably not a real contact's.", "notes": ["every interface is clean and at 0 K; the search lets the outer 3 to 4 Å of each crystal mix, which for a reactive metal can take up most or all of the contact, as that may be only 11 Å thick", "the search is short and can miss the lowest arrangement, and the barriers have no image lowering or band bending", "the k-mesh is shifted to leave out the zone's centre, so states at a band's very edge aren't sampled; a negative barrier means that the Fermi level lies in the band, and its size is rough", "VASP supplied the band edges' small steps from the k-mesh to the true extrema, and the spin–orbit shift"], "electron_barrier_eV": 0.55, "hole_barrier_eV": 0.1, "hse06_band_gap_eV": 0.65, "interface_energy_J_per_m2": 1.24, "interface_energy_with_no_reservoir_J_per_m2": 1.3, "values_are": "means over the cells", "cells_without_a_result": 0, "barrier_standard_error_eV": 0.07, "barrier_standard_error_is": "from the 0.14 eV by which such a contact's cells usually scatter", "chemical_potentials_against_the_elements_eV": {"Ge": 0.0, "Ni": -0.68, "Al": -0.68}, "cells": [{"contact_face": "(100)", "contact_strains_percent": [-0.9, -0.9], "area_angstrom2": 64.4, "formula": "Al33Ge64Ni36", "electron_barrier_eV": 0.49, "hole_barrier_eV": 0.16, "interface_energy_J_per_m2": 1.2, "rough_electron_barriers_at_the_semiconductors_upper_and_lower_faces_from_the_field_in_its_middle_eV": [0.63, 0.35], "k_mesh": [4, 4, 1], "largest_force_eV_per_angstrom": 0.067, "relaxation_settled": true, "thickest_mixed_layer_angstrom": 0.0, "contact_atoms": 69, "contact_atoms_over_3.6_angstrom_from_the_semiconductors": 48, "structure_from_the_learned_potential": {"lattice_angstrom": [[8.027, 0.0, 0.0], [0.0, 8.027, 0.0], [1.978, -0.013, 35.534]], "species": ["Ni", "Ni", "Ni", "Ni", "Ni", "Ni", "Ni", "Ni", "Al", "Al", "Al", "Al", "Al", "Al", "Al", "Al", "Ni", "Ni", "Ni", "Ni", "Ni", "Ni", "Ge", "Ge", "Al", "Ge", "Ge", "Ge", "Ge", "Ge", "Ge", "Ge", "Ge", "Ge", "Ge", "Ge", "Ge", "Ge", "Ge", "Ge", "Ge", "Ge", "Ge", "Ge", "Ge", "Ge", "Ge", "Ge", "Ge", "Ge", "Ge", "Ge", "Ge", "Ge", "Ge", "Ge", "Ge", "Ge", "Ge", "Ge", "Ge", "Ge", "Ge", "Ge", "Ge", "Ge", "Ge", "Ge", "Ge", "Ge", "Ge", "Ge", "Ge", "Ge", "Ge", "Ge", "Ge", "Ge", "Ge", "Ge", "Ge", "Ge", "Ge", "Ge", "Ge", "Ge", "Ge", "Ni", "Ni", "Ni", "Ni", "Ni", "Ni", "Al", "Al", "Al", "Al", "Al", "Al", "Al", "Al", "Ni", "Ni", "Ni", "Ni", "Ni", "Ni", "Ni", "Ni", "Al", "Al", "Al", "Al", "Al", "Al", "Al", "Al", "Ni", "Ni", "Ni", "Ni", "Ni", "Ni", "Ni", "Ni", "Al", "Al", "Al", "Al", "Al", "Al", "Al", "Al"], "cartesian_positions_angstrom": [[6.052, 8.03, -14.281], [2.03, 8.031, -14.281], [6.042, 4.017, -14.268], [2.03, 4.018, -14.246], [0.053, 2.022, -14.208], [0.054, 6.014, -14.208], [4.005, 6.006, -14.201], [4.005, 2.03, -14.201], [6.039, 2.03, -12.843], [6.039, 6.003, -12.844], [4.01, 8.031, -12.836], [2.036, 2.009, -12.748], [2.036, 6.026, -12.746], [0.075, 8.032, -12.758], [0.053, 4.018, -12.706], [3.994, 4.018, -12.698], [7.992, 1.987, -11.448], [7.991, 6.051, -11.448], [4.108, 6.077, -11.367], [4.107, 1.959, -11.367], [6.035, 8.029, -11.428], [6.012, 4.017, -11.299], [1.954, 6.003, -10.118], [1.956, 2.029, -10.119], [3.908, 8.03, -10.096], [6.144, 6.044, -9.992], [6.145, 1.988, -9.992], [2.056, 4.017, -8.648], [1.835, 8.031, -8.573], [6.032, 4.016, -8.555], [6.072, 8.03, -8.435], [0.062, 4.018, -7.186], [3.928, 8.027, -7.129], [4.003, 4.015, -7.163], [8.021, 8.032, -6.974], [4.008, 6.005, -5.706], [4.008, 2.024, -5.706], [0.006, 5.964, -5.671], [0.006, 2.072, -5.67], [6.02, 2.007, -4.257], [6.02, 6.02, -4.257], [2.007, 2.007, -4.257], [2.007, 6.02, -4.257], [6.02, 4.013, -2.838], [6.02, 8.027, -2.838], [2.007, 4.013, -2.838], [2.007, 8.027, -2.838], [0.0, 0.0, -1.419], [0.0, 4.013, -1.419], [4.013, 0.0, -1.419], [4.013, 4.013, -1.419], [0.0, 2.007, 0.0], [0.0, 6.02, 0.0], [4.013, 2.007, 0.0], [4.013, 6.02, 0.0], [2.007, 6.02, 1.419], [2.007, 2.007, 1.419], [6.02, 6.02, 1.419], [6.02, 2.007, 1.419], [2.007, 8.027, 2.838], [2.007, 4.013, 2.838], [6.02, 8.027, 2.838], [6.02, 4.013, 2.838], [4.013, 4.013, 4.257], [4.013, 0.0, 4.257], [8.027, 4.013, 4.257], [8.027, 0.0, 4.257], [4.01, 6.02, 5.679], [4.01, 2.006, 5.679], [8.023, 6.019, 5.691], [8.023, 2.006, 5.691], [6.007, 2.003, 7.115], [2.01, 2.002, 7.114], [2.01, 6.016, 7.114], [6.007, 6.016, 7.115], [2.058, 8.022, 8.543], [5.956, 8.022, 8.545], [2.059, 4.008, 8.543], [5.956, 4.009, 8.544], [-0.006, 8.019, 9.883], [8.02, 4.006, 9.883], [4.006, 8.018, 10.048], [4.006, 4.004, 10.048], [8.019, 1.998, 11.339], [8.02, 6.011, 11.339], [4.005, 1.996, 11.472], [4.005, 6.01, 11.472], [-0.004, 4.004, 12.626], [8.023, 8.018, 12.624], [6.072, 1.998, 12.72], [6.072, 6.012, 12.72], [1.936, 6.01, 12.723], [1.936, 1.996, 12.722], [5.967, 4.005, 14.004], [2.045, 4.004, 14.006], [5.968, 8.018, 14.005], [2.044, 8.017, 14.007], [4.005, 6.011, 14.048], [4.005, 1.996, 14.048], [8.018, 1.997, 14.13], [8.018, 6.011, 14.13], [5.987, 6.013, 15.504], [2.025, 1.997, 15.505], [5.987, 1.998, 15.504], [2.025, 6.011, 15.504], [4.006, 4.004, 15.544], [4.007, 8.018, 15.547], [8.02, 4.004, 15.542], [8.021, 8.017, 15.545], [6.016, 4.005, 16.959], [4.006, 1.998, 16.974], [6.017, 8.018, 16.962], [4.006, 6.011, 16.974], [1.997, 4.004, 16.961], [8.02, 1.997, 16.962], [1.997, 8.018, 16.964], [8.02, 6.011, 16.962], [4.008, 4.004, 18.407], [1.995, 2.001, 18.408], [4.01, 8.018, 18.411], [1.994, 6.008, 18.408], [8.02, 4.004, 18.408], [6.02, 2.001, 18.403], [8.021, 8.017, 18.417], [6.02, 6.009, 18.402], [6.014, 4.005, 19.857], [4.008, 2.003, 19.846], [6.017, 8.018, 19.85], [4.008, 6.006, 19.845], [2.0, 4.005, 19.86], [8.02, 2.001, 19.856], [2.001, 8.018, 19.852], [8.02, 6.007, 19.856]]}, "structure_relaxed_in_r2scan": {"lattice_angstrom": [[8.027, 0.0, 0.0], [0.0, 8.027, 0.0], [1.971, -0.01, 35.551]], "species": ["Ni", "Ni", "Ni", "Ni", "Ni", "Ni", "Ni", "Ni", "Al", "Al", "Al", "Al", "Al", "Al", "Al", "Al", "Ni", "Ni", "Ni", "Ni", "Ni", "Ni", "Ge", "Ge", "Al", "Ge", "Ge", "Ge", "Ge", "Ge", "Ge", "Ge", "Ge", "Ge", "Ge", "Ge", "Ge", "Ge", "Ge", "Ge", "Ge", "Ge", "Ge", "Ge", "Ge", "Ge", "Ge", "Ge", "Ge", "Ge", "Ge", "Ge", "Ge", "Ge", "Ge", "Ge", "Ge", "Ge", "Ge", "Ge", "Ge", "Ge", "Ge", "Ge", "Ge", "Ge", "Ge", "Ge", "Ge", "Ge", "Ge", "Ge", "Ge", "Ge", "Ge", "Ge", "Ge", "Ge", "Ge", "Ge", "Ge", "Ge", "Ge", "Ge", "Ge", "Ge", "Ge", "Ni", "Ni", "Ni", "Ni", "Ni", "Ni", "Al", "Al", "Al", "Al", "Al", "Al", "Al", "Al", "Ni", "Ni", "Ni", "Ni", "Ni", "Ni", "Ni", "Ni", "Al", "Al", "Al", "Al", "Al", "Al", "Al", "Al", "Ni", "Ni", "Ni", "Ni", "Ni", "Ni", "Ni", "Ni", "Al", "Al", "Al", "Al", "Al", "Al", "Al", "Al"], "cartesian_positions_angstrom": [[6.061, 8.029, -14.27], [2.029, 8.029, -14.264], [6.045, 4.016, -14.273], [2.023, 4.016, -14.223], [0.057, 2.026, -14.231], [0.057, 6.007, -14.231], [4.004, 5.995, -14.214], [4.005, 2.037, -14.214], [6.04, 2.04, -12.858], [6.04, 5.992, -12.858], [4.017, 8.029, -12.867], [2.035, 2.006, -12.744], [2.035, 6.026, -12.744], [0.077, 8.03, -12.78], [0.044, 4.016, -12.718], [4.013, 4.016, -12.718], [7.982, 1.98, -11.442], [7.982, 6.052, -11.442], [4.113, 6.072, -11.378], [4.113, 1.959, -11.378], [6.03, 8.029, -11.486], [6.028, 4.016, -11.275], [1.962, 6.015, -10.131], [1.962, 2.017, -10.131], [3.903, 8.029, -10.147], [6.134, 6.075, -9.995], [6.134, 1.956, -9.995], [2.056, 4.015, -8.666], [1.824, 8.029, -8.585], [6.01, 4.015, -8.573], [6.075, 8.029, -8.404], [0.05, 4.015, -7.208], [3.917, 8.028, -7.112], [3.992, 4.014, -7.158], [8.027, 8.028, -6.957], [4.007, 6.0, -5.699], [4.007, 2.028, -5.699], [0.006, 5.954, -5.674], [0.007, 2.075, -5.674], [6.02, 2.007, -4.257], [6.02, 6.02, -4.257], [2.007, 2.007, -4.257], [2.007, 6.02, -4.257], [6.02, 4.013, -2.838], [6.02, 8.027, -2.838], [2.007, 4.013, -2.838], [2.007, 8.027, -2.838], [0.0, 0.0, -1.419], [0.0, 4.013, -1.419], [4.013, 0.0, -1.419], [4.013, 4.013, -1.419], [0.0, 2.007, 0.0], [0.0, 6.02, 0.0], [4.013, 2.007, 0.0], [4.013, 6.02, 0.0], [2.007, 6.02, 1.419], [2.007, 2.007, 1.419], [6.02, 6.02, 1.419], [6.02, 2.007, 1.419], [2.007, 8.027, 2.838], [2.007, 4.013, 2.838], [6.02, 8.027, 2.838], [6.02, 4.013, 2.838], [4.013, 4.013, 4.257], [4.013, 0.0, 4.257], [8.027, 4.013, 4.257], [8.027, 0.0, 4.257], [4.011, 6.019, 5.682], [4.011, 2.006, 5.682], [8.024, 6.019, 5.694], [8.024, 2.006, 5.694], [6.009, 2.005, 7.122], [2.012, 2.005, 7.121], [2.013, 6.017, 7.121], [6.009, 6.018, 7.122], [2.068, 8.024, 8.548], [5.953, 8.024, 8.549], [2.067, 4.011, 8.55], [5.951, 4.011, 8.551], [-0.001, 8.022, 9.881], [8.023, 4.009, 9.884], [4.009, 8.023, 10.065], [4.007, 4.01, 10.07], [8.015, 2.001, 11.326], [8.015, 6.016, 11.326], [4.008, 2.0, 11.475], [4.008, 6.018, 11.475], [-0.006, 4.008, 12.637], [8.018, 8.021, 12.635], [6.088, 2.001, 12.709], [6.088, 6.013, 12.709], [1.923, 6.013, 12.701], [1.923, 2.001, 12.701], [5.968, 4.007, 14.004], [2.044, 4.007, 14.002], [5.968, 8.02, 14.004], [2.044, 8.02, 14.001], [4.005, 6.013, 14.027], [4.005, 2.0, 14.027], [8.02, 2.0, 14.134], [8.02, 6.014, 14.134], [5.976, 6.015, 15.506], [2.035, 1.998, 15.508], [5.976, 1.998, 15.506], [2.035, 6.015, 15.508], [4.003, 4.007, 15.517], [4.004, 8.02, 15.519], [8.022, 4.007, 15.525], [8.022, 8.02, 15.521], [6.016, 4.007, 16.953], [4.005, 1.998, 16.968], [6.019, 8.02, 16.959], [4.005, 6.015, 16.968], [1.994, 4.006, 16.958], [8.019, 1.996, 16.957], [1.993, 8.02, 16.964], [8.019, 6.017, 16.957], [4.006, 4.007, 18.4], [2.001, 2.004, 18.416], [4.008, 8.02, 18.412], [2.001, 6.01, 18.416], [8.017, 4.006, 18.392], [6.009, 2.004, 18.403], [8.018, 8.02, 18.414], [6.009, 6.009, 18.403], [6.013, 4.006, 19.863], [4.008, 2.006, 19.851], [6.02, 8.02, 19.855], [4.008, 6.007, 19.851], [1.993, 4.007, 19.861], [8.013, 2.002, 19.859], [1.994, 8.02, 19.856], [8.013, 6.011, 19.859]]}}, {"contact_face": "(110)", "contact_strains_percent": [-0.9, -6.6], "area_angstrom2": 64.4, "formula": "Al42Ge64Ni42", "electron_barrier_eV": 0.54, "hole_barrier_eV": 0.12, "interface_energy_J_per_m2": 0.97, "k_mesh": [4, 4, 1], "largest_force_eV_per_angstrom": 0.056, "relaxation_settled": true, "thickest_mixed_layer_angstrom": 0.0, "contact_atoms": 84, "contact_atoms_over_3.6_angstrom_from_the_semiconductors": 64, "structure_from_the_learned_potential": {"lattice_angstrom": [[8.027, 0.0, 0.0], [0.0, 8.027, 0.0], [-0.014, -3.354, 38.115]], "species": ["Al", "Al", "Al", "Al", "Al", "Al", "Ni", "Ni", "Ni", "Ni", "Ni", "Ni", "Ni", "Ni", "Ni", "Ni", "Al", "Al", "Al", "Al", "Al", "Al", "Ni", "Ni", "Ge", "Ge", "Ge", "Ge", "Ge", "Ge", "Ge", "Ge", "Ge", "Ge", "Ge", "Ge", "Ge", "Ge", "Ge", "Ge", "Ge", "Ge", "Ge", "Ge", "Ge", "Ge", "Ge", "Ge", "Ge", "Ge", "Ge", "Ge", "Ge", "Ge", "Ge", "Ge", "Ge", "Ge", "Ge", "Ge", "Ge", "Ge", "Ge", "Ge", "Ge", "Ge", "Ge", "Ge", "Ge", "Ge", "Ge", "Ge", "Ge", "Ge", "Ge", "Ge", "Ge", "Ge", "Ge", "Ge", "Ge", "Ge", "Ge", "Ge", "Ge", "Ge", "Ge", "Ge", "Ni", "Ni", "Al", "Al", "Al", "Al", "Al", "Al", "Ni", "Ni", "Ni", "Ni", "Ni", "Ni", "Ni", "Ni", "Ni", "Ni", "Al", "Al", "Al", "Al", "Al", "Al", "Ni", "Al", "Ni", "Al", "Ni", "Al", "Ni", "Al", "Ni", "Al", "Ni", "Al", "Ni", "Al", "Ni", "Al", "Ni", "Al", "Ni", "Al", "Ni", "Al", "Ni", "Al", "Ni", "Al", "Ni", "Al", "Ni", "Al", "Ni", "Al", "Ni", "Al", "Ni", "Al"], "cartesian_positions_angstrom": [[8.051, 8.031, -15.604], [4.038, 8.031, -15.604], [4.038, 5.342, -15.58], [4.038, 2.693, -15.579], [8.052, 5.342, -15.58], [8.052, 2.693, -15.579], [6.046, 4.017, -15.667], [2.032, 4.017, -15.667], [6.044, 6.682, -15.596], [2.031, 6.682, -15.596], [6.045, 1.353, -15.597], [2.031, 1.353, -15.597], [8.055, 6.689, -13.53], [8.055, 1.346, -13.527], [4.042, 6.689, -13.53], [4.041, 1.346, -13.527], [6.046, 5.346, -13.561], [2.033, 5.346, -13.561], [6.046, 2.69, -13.56], [2.033, 2.69, -13.56], [2.035, 8.031, -13.465], [6.048, 8.031, -13.465], [4.039, 4.017, -13.199], [8.052, 4.017, -13.199], [4.022, 5.642, -11.432], [8.036, 5.643, -11.432], [8.037, 2.397, -11.431], [4.024, 2.397, -11.431], [6.028, 5.927, -9.98], [2.015, 5.927, -9.98], [6.03, 2.11, -9.983], [2.017, 2.11, -9.982], [6.025, 8.034, -8.653], [2.011, 8.034, -8.653], [6.025, 4.017, -8.443], [2.011, 4.018, -8.443], [4.017, 8.028, -7.181], [8.03, 8.028, -7.18], [8.03, 4.019, -7.047], [4.017, 4.019, -7.047], [4.014, 6.049, -5.684], [4.014, 1.985, -5.687], [0.001, 6.049, -5.684], [0.001, 1.985, -5.687], [6.02, 2.007, -4.257], [6.02, 6.02, -4.257], [2.007, 2.007, -4.257], [2.007, 6.02, -4.257], [6.02, 4.013, -2.838], [6.02, 8.027, -2.838], [2.007, 4.013, -2.838], [2.007, 8.027, -2.838], [0.0, 0.0, -1.419], [0.0, 4.013, -1.419], [4.013, 0.0, -1.419], [4.013, 4.013, -1.419], [0.0, 2.007, 0.0], [0.0, 6.02, 0.0], [4.013, 2.007, 0.0], [4.013, 6.02, 0.0], [2.007, 6.02, 1.419], [2.007, 2.007, 1.419], [6.02, 6.02, 1.419], [6.02, 2.007, 1.419], [2.007, 8.027, 2.838], [2.007, 4.013, 2.838], [6.02, 8.027, 2.838], [6.02, 4.013, 2.838], [4.013, 4.013, 4.257], [4.013, 0.0, 4.257], [8.027, 4.013, 4.257], [8.027, 0.0, 4.257], [4.009, 6.019, 5.639], [4.01, 2.006, 5.734], [8.022, 6.019, 5.639], [8.024, 2.006, 5.734], [6.014, 6.017, 7.031], [2.001, 6.017, 7.031], [2.002, 2.003, 7.209], [6.016, 2.002, 7.209], [6.015, 7.934, 8.553], [6.013, 4.097, 8.552], [2.002, 7.934, 8.553], [2.0, 4.097, 8.552], [8.019, 4.392, 9.997], [-0.006, 7.638, 9.998], [4.005, 4.392, 9.998], [4.007, 7.638, 9.999], [0.004, 6.016, 11.768], [4.017, 6.016, 11.768], [2.012, 2.002, 12.033], [6.026, 2.002, 12.033], [6.024, 4.689, 12.127], [2.011, 4.689, 12.127], [2.011, 7.344, 12.128], [6.024, 7.344, 12.128], [4.019, 3.344, 12.096], [4.018, 0.661, 12.096], [0.006, 3.344, 12.096], [0.005, 0.661, 12.096], [6.027, 3.35, 14.163], [2.014, 3.35, 14.163], [6.028, 6.015, 14.233], [2.014, 6.015, 14.233], [6.027, 0.653, 14.165], [2.014, 0.653, 14.165], [4.02, 7.34, 14.149], [0.007, 7.34, 14.149], [0.007, 4.69, 14.149], [4.02, 4.69, 14.149], [4.02, 2.002, 14.175], [0.007, 2.002, 14.175], [0.011, 0.666, 16.258], [2.017, 7.358, 16.271], [4.024, 0.666, 16.258], [6.03, 7.358, 16.271], [0.011, 3.337, 16.259], [2.017, 2.002, 16.25], [4.024, 3.337, 16.259], [6.03, 2.002, 16.25], [0.011, 6.015, 16.242], [2.017, 4.671, 16.269], [4.024, 6.015, 16.242], [6.03, 4.671, 16.269], [6.031, 0.665, 18.342], [0.011, 7.352, 18.343], [2.018, 0.665, 18.342], [4.024, 7.352, 18.343], [6.031, 3.339, 18.342], [0.011, 2.0, 18.343], [2.018, 3.339, 18.342], [4.024, 2.0, 18.343], [6.031, 6.013, 18.341], [0.011, 4.678, 18.343], [2.018, 6.013, 18.341], [4.024, 4.678, 18.343], [4.024, 0.663, 20.443], [6.031, 7.346, 20.413], [0.011, 0.663, 20.443], [2.018, 7.346, 20.413], [4.024, 3.341, 20.426], [6.031, 2.007, 20.415], [0.01, 3.341, 20.426], [2.017, 2.007, 20.415], [4.024, 6.012, 20.428], [6.031, 4.676, 20.434], [0.011, 6.012, 20.428], [2.017, 4.676, 20.434]]}, "structure_relaxed_in_r2scan": {"lattice_angstrom": [[8.027, 0.0, 0.0], [0.0, 8.027, 0.0], [-0.007, -3.351, 38.14]], "species": ["Al", "Al", "Al", "Al", "Al", "Al", "Ni", "Ni", "Ni", "Ni", "Ni", "Ni", "Ni", "Ni", "Ni", "Ni", "Al", "Al", "Al", "Al", "Al", "Al", "Ni", "Ni", "Ge", "Ge", "Ge", "Ge", "Ge", "Ge", "Ge", "Ge", "Ge", "Ge", "Ge", "Ge", "Ge", "Ge", "Ge", "Ge", "Ge", "Ge", "Ge", "Ge", "Ge", "Ge", "Ge", "Ge", "Ge", "Ge", "Ge", "Ge", "Ge", "Ge", "Ge", "Ge", "Ge", "Ge", "Ge", "Ge", "Ge", "Ge", "Ge", "Ge", "Ge", "Ge", "Ge", "Ge", "Ge", "Ge", "Ge", "Ge", "Ge", "Ge", "Ge", "Ge", "Ge", "Ge", "Ge", "Ge", "Ge", "Ge", "Ge", "Ge", "Ge", "Ge", "Ge", "Ge", "Ni", "Ni", "Al", "Al", "Al", "Al", "Al", "Al", "Ni", "Ni", "Ni", "Ni", "Ni", "Ni", "Ni", "Ni", "Ni", "Ni", "Al", "Al", "Al", "Al", "Al", "Al", "Ni", "Al", "Ni", "Al", "Ni", "Al", "Ni", "Al", "Ni", "Al", "Ni", "Al", "Ni", "Al", "Ni", "Al", "Ni", "Al", "Ni", "Al", "Ni", "Al", "Ni", "Al", "Ni", "Al", "Ni", "Al", "Ni", "Al", "Ni", "Al", "Ni", "Al", "Ni", "Al"], "cartesian_positions_angstrom": [[8.045, 8.032, -15.623], [4.032, 8.032, -15.623], [4.032, 5.34, -15.579], [4.032, 2.698, -15.576], [8.045, 5.34, -15.579], [8.045, 2.698, -15.576], [6.04, 4.019, -15.703], [2.026, 4.019, -15.703], [6.038, 6.686, -15.58], [2.025, 6.686, -15.58], [6.038, 1.351, -15.576], [2.025, 1.351, -15.576], [8.042, 6.693, -13.557], [8.042, 1.346, -13.554], [4.029, 6.694, -13.557], [4.029, 1.346, -13.554], [6.035, 5.332, -13.571], [2.022, 5.332, -13.571], [6.035, 2.706, -13.566], [2.022, 2.706, -13.566], [2.023, 8.032, -13.439], [6.036, 8.032, -13.439], [4.027, 4.02, -13.119], [8.041, 4.02, -13.119], [4.026, 5.673, -11.441], [8.039, 5.673, -11.441], [8.039, 2.368, -11.442], [4.026, 2.368, -11.442], [6.031, 5.953, -9.979], [2.018, 5.953, -9.979], [6.031, 2.085, -9.98], [2.017, 2.085, -9.98], [6.026, 8.031, -8.623], [2.013, 8.031, -8.623], [6.027, 4.019, -8.468], [2.013, 4.019, -8.468], [4.019, 8.031, -7.166], [8.032, 8.031, -7.166], [8.032, 4.016, -7.063], [4.019, 4.016, -7.063], [4.014, 6.045, -5.687], [4.014, 1.989, -5.686], [0.001, 6.045, -5.687], [0.001, 1.989, -5.686], [6.02, 2.007, -4.257], [6.02, 6.02, -4.257], [2.007, 2.007, -4.257], [2.007, 6.02, -4.257], [6.02, 4.013, -2.838], [6.02, 8.027, -2.838], [2.007, 4.013, -2.838], [2.007, 8.027, -2.838], [0.0, 0.0, -1.419], [0.0, 4.013, -1.419], [4.013, 0.0, -1.419], [4.013, 4.013, -1.419], [0.0, 2.007, 0.0], [0.0, 6.02, 0.0], [4.013, 2.007, 0.0], [4.013, 6.02, 0.0], [2.007, 6.02, 1.419], [2.007, 2.007, 1.419], [6.02, 6.02, 1.419], [6.02, 2.007, 1.419], [2.007, 8.027, 2.838], [2.007, 4.013, 2.838], [6.02, 8.027, 2.838], [6.02, 4.013, 2.838], [4.013, 4.013, 4.257], [4.013, 0.0, 4.257], [8.027, 4.013, 4.257], [8.027, 0.0, 4.257], [4.015, 6.02, 5.65], [4.015, 2.006, 5.718], [8.028, 6.02, 5.65], [8.028, 2.006, 5.718], [6.022, 6.019, 7.05], [2.009, 6.019, 7.05], [2.008, 2.006, 7.177], [6.022, 2.006, 7.177], [6.023, 7.962, 8.548], [6.023, 4.075, 8.546], [2.01, 7.962, 8.548], [2.01, 4.075, 8.546], [8.03, 4.357, 10.006], [0.004, 7.677, 10.007], [4.017, 4.357, 10.006], [4.017, 7.677, 10.007], [0.003, 6.017, 11.678], [4.017, 6.017, 11.678], [2.011, 2.004, 12.002], [6.024, 2.004, 12.002], [6.024, 4.704, 12.132], [2.011, 4.704, 12.132], [2.011, 7.33, 12.128], [6.024, 7.33, 12.128], [4.017, 3.342, 12.122], [4.017, 0.664, 12.12], [0.004, 3.342, 12.122], [0.004, 0.664, 12.12], [6.027, 3.35, 14.141], [2.014, 3.35, 14.141], [6.028, 6.016, 14.264], [2.015, 6.016, 14.264], [6.027, 0.658, 14.137], [2.014, 0.658, 14.137], [4.021, 7.338, 14.138], [0.008, 7.338, 14.138], [0.008, 4.696, 14.141], [4.021, 4.696, 14.141], [4.021, 2.003, 14.187], [0.008, 2.003, 14.187], [0.01, 0.664, 16.28], [2.016, 7.367, 16.272], [4.023, 0.664, 16.28], [6.03, 7.367, 16.272], [0.01, 3.342, 16.285], [2.016, 2.001, 16.243], [4.023, 3.342, 16.285], [6.03, 2.001, 16.243], [0.009, 6.019, 16.255], [2.016, 4.67, 16.264], [4.022, 6.019, 16.255], [6.029, 4.67, 16.264], [6.03, 0.675, 18.363], [0.01, 7.355, 18.35], [2.017, 0.675, 18.363], [4.024, 7.355, 18.35], [6.03, 3.342, 18.35], [0.01, 2.002, 18.351], [2.017, 3.342, 18.35], [4.024, 2.002, 18.351], [6.03, 6.009, 18.337], [0.01, 4.682, 18.35], [2.017, 6.009, 18.337], [4.024, 4.682, 18.35], [4.025, 0.665, 20.446], [6.032, 7.344, 20.428], [0.011, 0.665, 20.446], [2.018, 7.344, 20.428], [4.025, 3.342, 20.417], [6.031, 2.014, 20.437], [0.012, 3.342, 20.417], [2.018, 2.014, 20.437], [4.025, 6.02, 20.421], [6.032, 4.683, 20.457], [0.012, 6.02, 20.421], [2.018, 4.683, 20.457]]}}, {"contact_face": "(100)", "contact_strains_percent": [-0.9, -0.9], "area_angstrom2": 80.5, "formula": "Al40Ge84Ni40", "electron_barrier_eV": 0.57, "hole_barrier_eV": 0.09, "interface_energy_J_per_m2": 1.51, "k_mesh": [4, 4, 1], "largest_force_eV_per_angstrom": 0.086, "relaxation_settled": true, "thickest_mixed_layer_angstrom": 0.5, "contact_atoms": 80, "contact_atoms_over_3.6_angstrom_from_the_semiconductors": 51, "structure_from_the_learned_potential": {"lattice_angstrom": [[4.013, 8.027, 0.0], [-8.027, 4.013, 0.0], [2.11, 0.153, 36.03]], "species": ["Ni", "Ni", "Ni", "Ni", "Ni", "Ni", "Ni", "Ni", "Ni", "Ni", "Al", "Al", "Al", "Al", "Al", "Al", "Al", "Al", "Al", "Al", "Ni", "Ni", "Ni", "Ni", "Ni", "Ge", "Ge", "Ge", "Ge", "Ge", "Ge", "Ge", "Ge", "Ge", "Ge", "Ge", "Ge", "Ge", "Ge", "Ge", "Ge", "Ge", "Ge", "Ge", "Ge", "Ge", "Ge", "Ge", "Ge", "Ge", "Ge", "Ge", "Ge", "Ge", "Ge", "Ge", "Ge", "Ge", "Ge", "Ge", "Ge", "Ge", "Ge", "Ge", "Ge", "Ge", "Ge", "Ge", "Ge", "Ge", "Ge", "Ge", "Ge", "Ge", "Ge", "Ge", "Ge", "Ge", "Ge", "Ge", "Ge", "Ge", "Ge", "Ge", "Ge", "Ge", "Ge", "Ge", "Ge", "Ge", "Ge", "Ge", "Ge", "Ge", "Ge", "Ge", "Ge", "Ge", "Ge", "Ge", "Ge", "Ge", "Ge", "Ge", "Ge", "Ni", "Ge", "Ge", "Ge", "Ge", "Ni", "Ni", "Ni", "Ni", "Al", "Al", "Al", "Al", "Al", "Al", "Al", "Al", "Al", "Al", "Ni", "Ni", "Ni", "Ni", "Ni", "Ni", "Ni", "Ni", "Ni", "Ni", "Al", "Al", "Al", "Al", "Al", "Al", "Al", "Al", "Al", "Al", "Ni", "Ni", "Ni", "Ni", "Ni", "Ni", "Ni", "Ni", "Ni", "Ni", "Al", "Al", "Al", "Al", "Al", "Al", "Al", "Al", "Al", "Al"], "cartesian_positions_angstrom": [[-0.318, 5.6, -15.422], [2.97, 8.022, -15.365], [0.106, 8.415, -15.356], [-3.535, 3.25, -15.34], [-0.679, 2.833, -15.322], [-3.106, 6.053, -15.301], [-5.894, 6.424, -15.278], [-6.363, 3.573, -15.276], [2.489, 5.199, -15.268], [-2.749, 8.811, -15.25], [-2.272, 1.577, -13.952], [1.33, 6.831, -13.953], [-1.495, 7.208, -13.933], [0.505, 1.213, -13.902], [-1.883, 4.459, -13.877], [-4.744, 4.794, -13.86], [-1.123, 10.067, -13.861], [-3.939, 10.399, -13.851], [0.835, 4.065, -13.765], [-4.347, 7.605, -13.724], [0.074, 8.41, -12.709], [-0.804, 2.741, -12.504], [-3.4, 3.209, -12.518], [2.382, 5.287, -12.415], [-5.99, 6.424, -12.391], [0.078, 6.319, -11.598], [-3.963, 5.35, -11.461], [-3.909, 10.598, -11.293], [0.218, 1.081, -11.25], [-0.293, 9.784, -10.998], [-1.952, 2.25, -10.305], [-1.966, 6.03, -10.13], [2.011, 6.026, -10.032], [-5.892, 5.938, -9.939], [-2.2, 10.063, -9.641], [2.002, 8.157, -8.699], [-1.928, 4.068, -8.622], [2.027, 4.012, -8.584], [-2.098, 7.928, -8.508], [-5.979, 4.063, -8.342], [0.008, 8.033, -7.184], [0.028, 4.022, -7.144], [3.947, 8.07, -7.105], [-3.902, 3.998, -7.088], [-4.062, 7.991, -7.068], [0.011, 10.006, -5.692], [-4.01, 5.994, -5.659], [-4.025, 10.048, -5.692], [-0.009, 2.033, -5.679], [0.011, 6.038, -5.713], [2.007, 6.02, -4.257], [-2.007, 2.007, -4.257], [-2.007, 6.02, -4.257], [-2.007, 10.033, -4.257], [-6.02, 6.02, -4.257], [2.007, 8.027, -2.838], [-2.007, 4.013, -2.838], [-2.007, 8.027, -2.838], [-6.02, 4.013, -2.838], [-6.02, 8.027, -2.838], [-4.013, 8.027, -1.419], [0.0, 0.0, -1.419], [0.0, 4.013, -1.419], [0.0, 8.027, -1.419], [-4.013, 4.013, -1.419], [-4.013, 10.033, 0.0], [0.0, 2.007, 0.0], [0.0, 6.02, 0.0], [0.0, 10.033, 0.0], [-4.013, 6.02, 0.0], [-2.007, 6.02, 1.419], [-2.007, 10.033, 1.419], [-6.02, 6.02, 1.419], [2.007, 6.02, 1.419], [-2.007, 2.007, 1.419], [-2.007, 8.027, 2.838], [-6.02, 4.013, 2.838], [-6.02, 8.027, 2.838], [2.007, 8.027, 2.838], [-2.007, 4.013, 2.838], [0.0, 4.013, 4.257], [0.0, 8.027, 4.257], [-4.013, 4.013, 4.257], [-4.013, 8.027, 4.257], [0.0, 0.0, 4.257], [-0.012, 6.019, 5.672], [0.032, 10.027, 5.687], [-4.027, 6.039, 5.705], [-4.007, 10.023, 5.684], [-0.005, 2.002, 5.695], [-1.986, 9.981, 7.09], [1.994, 5.966, 7.093], [-2.003, 6.086, 7.11], [-1.99, 1.966, 7.155], [-6.047, 6.12, 7.159], [-6.055, 4.015, 8.392], [-1.897, 4.062, 8.49], [1.916, 7.901, 8.557], [-2.074, 8.042, 8.607], [1.847, 4.103, 8.694], [-4.007, 3.93, 9.718], [-4.002, 11.873, 9.806], [-0.081, 7.739, 10.154], [-0.108, 4.385, 10.301], [-4.871, 7.814, 10.781], [-2.544, 7.96, 10.894], [-2.963, 2.011, 10.916], [-0.443, 1.894, 11.014], [-3.22, 5.758, 11.149], [-3.512, 10.046, 11.395], [-0.868, 6.185, 11.837], [1.336, 3.055, 12.114], [-4.124, 3.745, 12.155], [-0.577, 8.952, 12.174], [-5.402, 5.397, 13.367], [-2.26, 7.751, 13.412], [0.187, 4.625, 13.445], [-1.853, 10.614, 13.449], [-5.044, 8.234, 13.466], [0.633, 7.357, 13.462], [-2.543, 4.942, 13.508], [3.454, 6.954, 13.541], [-0.18, 1.736, 13.53], [-2.984, 2.146, 13.557], [1.407, 2.978, 14.858], [-4.231, 3.808, 14.878], [2.24, 8.562, 14.901], [-1.01, 6.164, 14.896], [-0.639, 8.956, 14.899], [1.822, 5.801, 14.942], [-3.813, 6.613, 14.935], [-7.018, 4.148, 14.962], [-1.393, 3.346, 14.968], [-3.425, 9.344, 14.984], [-0.184, 1.762, 16.39], [3.421, 6.974, 16.405], [-5.035, 8.175, 16.389], [-5.415, 5.383, 16.356], [-3.027, 2.155, 16.367], [0.593, 7.382, 16.369], [0.204, 4.572, 16.368], [-1.793, 10.583, 16.364], [-2.195, 7.762, 16.378], [-2.617, 4.97, 16.371], [2.203, 8.589, 17.824], [1.799, 5.766, 17.816], [1.412, 2.965, 17.826], [-7.002, 4.172, 17.819], [-0.606, 8.981, 17.814], [-1.014, 6.176, 17.834], [-1.416, 3.368, 17.806], [-3.4, 9.367, 17.808], [-3.808, 6.569, 17.806], [-4.214, 3.76, 17.832], [-0.192, 1.771, 19.259], [3.428, 6.968, 19.246], [-4.994, 8.17, 19.269], [-5.393, 5.384, 19.259], [-3.02, 2.156, 19.272], [0.592, 7.39, 19.244], [0.184, 4.563, 19.248], [-1.809, 10.559, 19.257], [-2.216, 7.78, 19.283], [-2.622, 4.976, 19.274]]}, "structure_relaxed_in_r2scan": {"lattice_angstrom": [[4.013, 8.027, 0.0], [-8.027, 4.013, 0.0], [2.114, 0.127, 36.06]], "species": ["Ni", "Ni", "Ni", "Ni", "Ni", "Ni", "Ni", "Ni", "Ni", "Ni", "Al", "Al", "Al", "Al", "Al", "Al", "Al", "Al", "Al", "Al", "Ni", "Ni", "Ni", "Ni", "Ni", "Ge", "Ge", "Ge", "Ge", "Ge", "Ge", "Ge", "Ge", "Ge", "Ge", "Ge", "Ge", "Ge", "Ge", "Ge", "Ge", "Ge", "Ge", "Ge", "Ge", "Ge", "Ge", "Ge", "Ge", "Ge", "Ge", "Ge", "Ge", "Ge", "Ge", "Ge", "Ge", "Ge", "Ge", "Ge", "Ge", "Ge", "Ge", "Ge", "Ge", "Ge", "Ge", "Ge", "Ge", "Ge", "Ge", "Ge", "Ge", "Ge", "Ge", "Ge", "Ge", "Ge", "Ge", "Ge", "Ge", "Ge", "Ge", "Ge", "Ge", "Ge", "Ge", "Ge", "Ge", "Ge", "Ge", "Ge", "Ge", "Ge", "Ge", "Ge", "Ge", "Ge", "Ge", "Ge", "Ge", "Ge", "Ge", "Ge", "Ge", "Ni", "Ge", "Ge", "Ge", "Ge", "Ni", "Ni", "Ni", "Ni", "Al", "Al", "Al", "Al", "Al", "Al", "Al", "Al", "Al", "Al", "Ni", "Ni", "Ni", "Ni", "Ni", "Ni", "Ni", "Ni", "Ni", "Ni", "Al", "Al", "Al", "Al", "Al", "Al", "Al", "Al", "Al", "Al", "Ni", "Ni", "Ni", "Ni", "Ni", "Ni", "Ni", "Ni", "Ni", "Ni", "Al", "Al", "Al", "Al", "Al", "Al", "Al", "Al", "Al", "Al"], "cartesian_positions_angstrom": [[-0.304, 5.613, -15.427], [2.97, 8.045, -15.364], [0.105, 8.431, -15.337], [-3.535, 3.271, -15.329], [-0.672, 2.857, -15.316], [-3.115, 6.067, -15.285], [-5.906, 6.451, -15.294], [-6.358, 3.605, -15.296], [2.5, 5.21, -15.268], [-2.749, 8.826, -15.243], [-2.273, 1.612, -13.957], [1.326, 6.841, -13.954], [-1.486, 7.218, -13.919], [0.502, 1.231, -13.879], [-1.882, 4.478, -13.869], [-4.756, 4.832, -13.858], [-1.126, 10.079, -13.864], [-3.937, 10.426, -13.842], [0.837, 4.07, -13.762], [-4.354, 7.625, -13.712], [0.104, 8.439, -12.671], [-0.82, 2.765, -12.461], [-3.45, 3.235, -12.553], [2.342, 5.309, -12.384], [-5.975, 6.425, -12.366], [0.06, 6.338, -11.595], [-3.999, 5.288, -11.419], [-3.922, 10.632, -11.302], [0.223, 1.099, -11.232], [-0.262, 9.842, -10.969], [-1.948, 2.114, -10.179], [-1.972, 5.992, -10.12], [2.014, 6.017, -10.013], [-5.895, 5.932, -9.901], [-2.217, 10.043, -9.659], [2.019, 8.09, -8.638], [-1.928, 4.032, -8.597], [2.028, 4.001, -8.561], [-2.094, 7.91, -8.508], [-5.994, 4.036, -8.338], [0.001, 8.028, -7.176], [0.027, 4.013, -7.122], [3.962, 8.055, -7.072], [-3.915, 3.991, -7.085], [-4.052, 7.98, -7.061], [0.009, 10.005, -5.688], [-4.011, 5.988, -5.656], [-4.02, 10.028, -5.682], [-0.01, 2.027, -5.668], [0.012, 6.033, -5.707], [2.007, 6.02, -4.257], [-2.007, 2.007, -4.257], [-2.007, 6.02, -4.257], [-2.007, 10.033, -4.257], [-6.02, 6.02, -4.257], [2.007, 8.027, -2.838], [-2.007, 4.013, -2.838], [-2.007, 8.027, -2.838], [-6.02, 4.013, -2.838], [-6.02, 8.027, -2.838], [-4.013, 8.027, -1.419], [0.0, 0.0, -1.419], [0.0, 4.013, -1.419], [0.0, 8.027, -1.419], [-4.013, 4.013, -1.419], [-4.013, 10.033, 0.0], [0.0, 2.007, 0.0], [0.0, 6.02, 0.0], [0.0, 10.033, 0.0], [-4.013, 6.02, 0.0], [-2.007, 6.02, 1.419], [-2.007, 10.033, 1.419], [-6.02, 6.02, 1.419], [2.007, 6.02, 1.419], [-2.007, 2.007, 1.419], [-2.007, 8.027, 2.838], [-6.02, 4.013, 2.838], [-6.02, 8.027, 2.838], [2.007, 8.027, 2.838], [-2.007, 4.013, 2.838], [0.0, 4.013, 4.257], [0.0, 8.027, 4.257], [-4.013, 4.013, 4.257], [-4.013, 8.027, 4.257], [0.0, 0.0, 4.257], [-0.009, 6.021, 5.655], [0.023, 10.028, 5.681], [-4.036, 6.044, 5.692], [-4.02, 10.027, 5.671], [0.0, 2.001, 5.69], [-2.003, 9.992, 7.074], [1.982, 5.974, 7.077], [-2.009, 6.09, 7.078], [-1.993, 1.982, 7.143], [-6.041, 6.126, 7.152], [-6.064, 4.023, 8.38], [-1.91, 4.078, 8.462], [1.918, 7.922, 8.532], [-2.038, 8.039, 8.578], [1.828, 4.114, 8.685], [-4.004, 3.928, 9.69], [-4.003, 11.9, 9.804], [-0.055, 7.69, 10.172], [-0.146, 4.378, 10.259], [-4.852, 7.897, 10.753], [-2.51, 7.95, 10.859], [-2.981, 2.0, 10.887], [-0.489, 1.919, 11.011], [-3.266, 5.779, 11.14], [-3.485, 10.056, 11.391], [-0.891, 6.145, 11.829], [1.387, 3.045, 12.075], [-4.12, 3.753, 12.127], [-0.6, 8.936, 12.149], [-5.389, 5.395, 13.411], [-2.244, 7.734, 13.41], [0.201, 4.602, 13.419], [-1.844, 10.595, 13.456], [-5.03, 8.217, 13.467], [0.636, 7.347, 13.434], [-2.541, 4.933, 13.494], [3.452, 6.947, 13.533], [-0.179, 1.726, 13.508], [-2.989, 2.138, 13.535], [1.404, 2.978, 14.858], [-4.222, 3.798, 14.864], [2.233, 8.557, 14.887], [-0.991, 6.155, 14.864], [-0.624, 8.946, 14.871], [1.814, 5.784, 14.928], [-3.802, 6.608, 14.934], [-7.003, 4.144, 14.951], [-1.382, 3.336, 14.944], [-3.412, 9.331, 14.988], [-0.185, 1.75, 16.385], [3.424, 6.971, 16.395], [-5.037, 8.171, 16.384], [-5.402, 5.369, 16.355], [-3.026, 2.146, 16.361], [0.597, 7.373, 16.368], [0.204, 4.571, 16.369], [-1.774, 10.582, 16.363], [-2.17, 7.752, 16.371], [-2.608, 4.959, 16.361], [2.206, 8.58, 17.833], [1.807, 5.761, 17.839], [1.414, 2.955, 17.815], [-6.991, 4.169, 17.826], [-0.6, 8.973, 17.828], [-1.011, 6.169, 17.852], [-1.414, 3.365, 17.803], [-3.388, 9.362, 17.804], [-3.797, 6.568, 17.799], [-4.204, 3.75, 17.87], [-0.194, 1.77, 19.281], [3.435, 6.966, 19.266], [-4.99, 8.162, 19.283], [-5.394, 5.386, 19.278], [-3.007, 2.142, 19.299], [0.598, 7.379, 19.271], [0.187, 4.554, 19.272], [-1.804, 10.549, 19.282], [-2.206, 7.771, 19.309], [-2.61, 4.976, 19.295]]}}, {"contact_face": "(110)", "contact_strains_percent": [5.1, -0.9], "area_angstrom2": 48.3, "formula": "Al28Ge45Ni28", "electron_barrier_eV": 0.63, "hole_barrier_eV": 0.03, "interface_energy_J_per_m2": 1.26, "k_mesh": [6, 4, 1], "largest_force_eV_per_angstrom": 0.026, "relaxation_settled": true, "thickest_mixed_layer_angstrom": 0.0, "contact_atoms": 56, "contact_atoms_over_3.6_angstrom_from_the_semiconductors": 40, "structure_from_the_learned_potential": {"lattice_angstrom": [[4.013, 4.013, 0.0], [-8.027, 4.013, 0.0], [3.007, -2.997, 36.163]], "species": ["Al", "Al", "Al", "Al", "Ni", "Ni", "Ni", "Ni", "Ni", "Ni", "Al", "Al", "Al", "Al", "Ni", "Ni", "Ge", "Ge", "Ge", "Ge", "Ge", "Ge", "Ge", "Ge", "Ge", "Ge", "Ge", "Ge", "Ge", "Ge", "Ge", "Ge", "Ge", "Ge", "Ge", "Ge", "Ge", "Ge", "Ge", "Ge", "Ge", "Ge", "Ge", "Ge", "Ge", "Ge", "Ge", "Ge", "Ge", "Ge", "Ge", "Ge", "Ge", "Ge", "Ge", "Ge", "Ge", "Ge", "Ge", "Ge", "Ge", "Ni", "Ni", "Al", "Al", "Al", "Al", "Ni", "Ni", "Ni", "Ni", "Ni", "Ni", "Al", "Al", "Al", "Al", "Ni", "Al", "Ni", "Al", "Ni", "Al", "Ni", "Al", "Ni", "Al", "Ni", "Al", "Ni", "Al", "Ni", "Al", "Ni", "Al", "Ni", "Al", "Ni", "Al", "Ni", "Al"], "cartesian_positions_angstrom": [[-2.006, 6.002, -14.108], [-4.011, 3.996, -14.078], [1.018, 2.986, -13.959], [-1.019, 0.988, -13.957], [-4.516, 6.499, -14.05], [0.506, 5.505, -14.046], [-6.529, 4.505, -14.009], [-1.495, 3.484, -14.008], [-3.008, 5.049, -12.114], [-5.019, 2.946, -12.114], [-0.489, 4.517, -12.038], [-3.527, 7.492, -12.038], [-5.437, 5.445, -12.017], [-2.589, 2.547, -12.014], [2.005, 3.983, -11.923], [-0.007, 1.991, -11.901], [-2.001, 6.016, -10.156], [1.324, 2.088, -9.863], [-1.325, 1.935, -9.853], [-6.091, 3.987, -8.627], [-1.92, 4.049, -8.615], [2.012, 4.016, -8.467], [-4.009, 4.018, -7.23], [-3.993, 7.941, -7.067], [-0.006, 4.106, -7.061], [-4.01, 5.953, -5.676], [0.001, 2.008, -5.706], [-0.001, 6.096, -5.676], [-2.007, 2.007, -4.257], [-2.007, 6.02, -4.257], [-6.02, 6.02, -4.257], [-2.007, 4.013, -2.838], [-6.02, 4.013, -2.838], [2.007, 4.013, -2.838], [0.0, 0.0, -1.419], [0.0, 4.013, -1.419], [-4.013, 4.013, -1.419], [0.0, 2.007, 0.0], [0.0, 6.02, 0.0], [-4.013, 6.02, 0.0], [-2.007, 6.02, 1.419], [2.007, 2.007, 1.419], [-2.007, 2.007, 1.419], [-6.02, 4.013, 2.838], [2.007, 4.013, 2.838], [-2.007, 4.013, 2.838], [0.0, 4.013, 4.257], [-4.013, 4.013, 4.257], [-8.027, 4.013, 4.257], [-0.076, 6.021, 5.675], [-3.946, 6.018, 5.677], [-0.002, 2.006, 5.706], [-2.1, 2.012, 7.059], [-5.935, 6.004, 7.065], [-2.011, 6.016, 7.23], [2.002, 4.009, 8.468], [-2.045, 3.926, 8.613], [-5.994, 4.089, 8.621], [0.065, 3.333, 9.852], [-0.082, 0.684, 9.857], [-4.017, 4.012, 10.154], [-0.002, 2.009, 11.897], [2.005, 4.017, 11.928], [-0.561, 4.598, 12.013], [-3.46, 7.45, 12.018], [-5.503, 5.534, 12.036], [-2.53, 2.498, 12.039], [-3.06, 5.018, 12.11], [-4.975, 3.014, 12.115], [-1.499, 3.504, 14.01], [-6.532, 4.524, 14.011], [0.494, 5.516, 14.046], [-4.514, 6.525, 14.048], [0.995, 3.025, 13.958], [-1.002, 0.99, 13.96], [-2.01, 6.02, 14.081], [-4.016, 4.014, 14.108], [-5.016, 3.002, 16.114], [-0.507, 4.509, 16.057], [-0.001, 2.005, 15.999], [-3.511, 7.529, 16.058], [-3.015, 5.021, 16.114], [-2.505, 2.506, 16.055], [2.003, 4.012, 15.996], [-5.526, 5.519, 16.057], [-6.524, 4.513, 18.083], [-2.009, 6.018, 18.128], [-1.51, 3.51, 18.08], [-1.006, 1.001, 18.037], [-4.518, 6.52, 18.083], [-4.016, 4.011, 18.125], [0.5, 5.514, 18.083], [1.0, 3.008, 18.04], [-0.009, 2.006, 20.051], [-3.509, 7.524, 20.108], [-3.013, 5.013, 20.168], [-2.517, 2.502, 20.107], [2.011, 4.007, 20.05], [-5.52, 5.51, 20.109], [-5.02, 3.006, 20.165], [-0.505, 4.517, 20.108]]}, "structure_relaxed_in_r2scan": {"lattice_angstrom": [[4.013, 4.013, 0.0], [-8.027, 4.013, 0.0], [3.003, -2.995, 36.117]], "species": ["Al", "Al", "Al", "Al", "Ni", "Ni", "Ni", "Ni", "Ni", "Ni", "Al", "Al", "Al", "Al", "Ni", "Ni", "Ge", "Ge", "Ge", "Ge", "Ge", "Ge", "Ge", "Ge", "Ge", "Ge", "Ge", "Ge", "Ge", "Ge", "Ge", "Ge", "Ge", "Ge", "Ge", "Ge", "Ge", "Ge", "Ge", "Ge", "Ge", "Ge", "Ge", "Ge", "Ge", "Ge", "Ge", "Ge", "Ge", "Ge", "Ge", "Ge", "Ge", "Ge", "Ge", "Ge", "Ge", "Ge", "Ge", "Ge", "Ge", "Ni", "Ni", "Al", "Al", "Al", "Al", "Ni", "Ni", "Ni", "Ni", "Ni", "Ni", "Al", "Al", "Al", "Al", "Ni", "Al", "Ni", "Al", "Ni", "Al", "Ni", "Al", "Ni", "Al", "Ni", "Al", "Ni", "Al", "Ni", "Al", "Ni", "Al", "Ni", "Al", "Ni", "Al", "Ni", "Al"], "cartesian_positions_angstrom": [[-2.005, 6.005, -14.099], [-4.01, 3.998, -14.056], [1.014, 2.982, -13.928], [-1.013, 0.996, -13.926], [-4.521, 6.504, -14.017], [0.512, 5.505, -14.02], [-6.522, 4.499, -13.972], [-1.502, 3.493, -13.969], [-3.004, 5.069, -12.114], [-5.015, 2.928, -12.108], [-0.478, 4.518, -12.013], [-3.535, 7.496, -12.01], [-5.437, 5.439, -11.986], [-2.588, 2.552, -11.986], [2.006, 3.992, -11.92], [-0.005, 1.996, -11.873], [-2.017, 6.022, -10.143], [1.329, 2.078, -9.838], [-1.314, 1.933, -9.829], [-6.093, 3.984, -8.6], [-1.934, 4.044, -8.604], [2.007, 4.012, -8.464], [-4.012, 4.014, -7.209], [-4.004, 7.947, -7.058], [-0.01, 4.093, -7.061], [-4.009, 5.96, -5.671], [-0.0, 2.008, -5.706], [-0.004, 6.08, -5.672], [-2.007, 2.007, -4.257], [-2.007, 6.02, -4.257], [-6.02, 6.02, -4.257], [-2.007, 4.013, -2.838], [-6.02, 4.013, -2.838], [2.007, 4.013, -2.838], [0.0, 0.0, -1.419], [0.0, 4.013, -1.419], [-4.013, 4.013, -1.419], [0.0, 2.007, 0.0], [0.0, 6.02, 0.0], [-4.013, 6.02, 0.0], [-2.007, 6.02, 1.419], [2.007, 2.007, 1.419], [-2.007, 2.007, 1.419], [-6.02, 4.013, 2.838], [2.007, 4.013, 2.838], [-2.007, 4.013, 2.838], [0.0, 4.013, 4.257], [-4.013, 4.013, 4.257], [-8.027, 4.013, 4.257], [-0.062, 6.024, 5.672], [-3.956, 6.016, 5.671], [-0.002, 2.007, 5.706], [-2.089, 2.019, 7.064], [-5.942, 6.01, 7.063], [-2.01, 6.021, 7.211], [2.002, 4.014, 8.464], [-2.041, 3.946, 8.607], [-5.995, 4.085, 8.606], [0.069, 3.335, 9.84], [-0.079, 0.685, 9.84], [-4.018, 4.012, 10.153], [-0.01, 2.012, 11.876], [2.002, 4.011, 11.929], [-0.574, 4.598, 11.993], [-3.458, 7.444, 11.994], [-5.511, 5.54, 12.02], [-2.533, 2.486, 12.016], [-3.089, 5.02, 12.125], [-4.958, 3.009, 12.124], [-1.506, 3.504, 13.982], [-6.535, 4.519, 13.979], [0.489, 5.514, 14.028], [-4.521, 6.532, 14.033], [0.985, 3.022, 13.937], [-1.0, 0.995, 13.938], [-2.013, 6.023, 14.069], [-4.023, 4.011, 14.111], [-5.023, 2.995, 16.119], [-0.511, 4.507, 16.038], [-0.002, 2.001, 15.99], [-3.516, 7.531, 16.043], [-3.015, 5.029, 16.113], [-2.51, 2.511, 16.033], [1.997, 4.016, 15.961], [-5.527, 5.515, 16.032], [-6.523, 4.517, 18.064], [-2.016, 6.02, 18.124], [-1.52, 3.517, 18.066], [-1.01, 1.001, 18.007], [-4.526, 6.519, 18.068], [-4.018, 4.014, 18.115], [0.5, 5.512, 18.064], [0.998, 3.011, 18.019], [-0.018, 2.003, 20.016], [-3.512, 7.527, 20.089], [-3.011, 5.01, 20.169], [-2.523, 2.504, 20.092], [2.012, 4.017, 20.014], [-5.527, 5.513, 20.098], [-5.029, 3.013, 20.145], [-0.504, 4.519, 20.097]]}}], "notes_on_the_results": {"notes": ["the search could add or remove atoms at the chemical potentials given, as if from a reservoir, and the interface energy includes what that gained; had the two crystals been their only source, with pure elements left over, the same cells would give 1.30 J/m², or less if those elements reacted in turn"]}, "run_times": ["structure search with the learned potential PET-MAD, 6 runs (101 to 164 atoms): 310 to 1,007 s each on 16 vCPUs (AMD EPYC, Intel Xeon).", "r²SCAN relaxation in our DFT code, 4 runs (101 to 164 atoms): 97 to 222 s each on 16 vCPUs (AMD EPYC, Intel Xeon).", "r²SCAN single point in our DFT code (133 atoms): 635 s on 16 vCPUs (AMD EPYC).", "r²SCAN single point in our DFT code, 2 runs (101 to 148 atoms): 181 to 295 s each on 16 vCPUs (AMD EPYC, Intel Xeon).", "r²SCAN single point in our DFT code (164 atoms): 242 s on 60 vCPUs (Intel Xeon)."]}